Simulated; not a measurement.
{"formula": "CsSmGeSe4", "space_group": "P2_12_12_1", "property": "relaxed structure and ground state", "method": {"name": "PBE", "program": "our DFT code", "in_general": "The crystal is relaxed with density functional theory in our DFT code, a plane-wave PAW code, using PBE, a GGA functional, with spin. DFT starts from a learned potential's guess (PET-MAD or PET-OMat) where that lies near the starting structure, and from the starting structure too where the guess goes far. A few collinear magnetic orders are tried wherever a moment survives, and the relaxation keeps the starting symmetry unless such an order lowers it. All this is at 0 K, for perfectly ordered crystals, without zero-point energy, spin–orbit coupling, a Hubbard U or long-range dispersion forces.", "caveats": ["Sm's empty 4f level may really lie below the conduction band, and narrow the gap.", "Holding 4f in the core can leave false steps in formation energy against La and Lu, which keep it in the valence. We haven't measured them in PBE. A frozen 4f shell overstates the lanthanides' contraction. In our r²SCAN tests against measured cells, insulators' volumes were typically 2% too large with Pr or Nd and 1 to 2% too small with Dy to Tm, against 0.5% too large with Y, La or Lu.", "Our PAW files hold the 4f electrons of Sm in the core, as those of a trivalent ion, so its 4f moments and levels are left out unless a method treats that shell by name."]}, "notes": ["Sm is calculated as trivalent, with its 4f electrons held in the core, so their moment and levels are left out. Its PAW file is pslibrary's, regenerated by Quantum ESPRESSO 7.5's atomic code with an added f projector that was set by agreement with VASP.", "Holding 4f in the core can leave false steps in formation energy against La and Lu, which keep it in the valence. We haven't measured them in PBE. A frozen 4f shell overstates the lanthanides' contraction. In our r²SCAN tests against measured cells, insulators' volumes were typically 2% too large with Pr or Nd and 1 to 2% too small with Dy to Tm, against 0.5% too large with Y, La or Lu. Sm's empty 4f level may really lie below the conduction band, and narrow the gap."], "values": {"volume_Å3_per_atom": 33.17, "density_g_per_cm3": 4.8, "formation_energy_eV_per_atom": -1.174, "band_gap_eV": 1.65, "least_direct_gap_eV": 1.65, "magnetic_order_without_4f_moments": "none"}, "structure": {"cell": {"a": 6.873, "b": 7.18, "c": 18.824}, "sites": [["Cs", "4a", -0.0199, 0.004, 0.0321], ["Sm", "4a", 0.2069, 0.5192, 0.7272], ["Ge", "4a", 0.2101, 0.0164, 0.3323], ["Se", "4a", 0.0548, 0.7447, 0.854], ["Se", "4a", 0.0634, 0.5122, 0.0921], ["Se", "4a", 0.0959, 0.258, 0.8455], ["Se", "4a", 0.0971, 0.0903, 0.2163]], "relaxed_in": "PBE", "starting_structure": "a measured one from the Crystallography Open Database", "before_relaxation": {"space_group": "P2_12_12_1", "cell": {"a": 6.707, "b": 7.067, "c": 18.334}, "sites": [["Cs", "4a", 0.007, 0.0073, 0.0307], ["Sm", "4a", 0.2068, 0.5184, 0.7265], ["Ge", "4a", 0.2108, 0.0177, 0.3356], ["Se", "4a", 0.0556, 0.7395, 0.8564], ["Se", "4a", 0.0641, 0.5145, 0.0879], ["Se", "4a", 0.0958, 0.2576, 0.8492], ["Se", "4a", 0.1034, 0.0794, 0.2161]]}}, "measured": ["Measured at 298 K: a = 6.707 Å, b = 7.067 Å and c = 18.334 Å (Martin and Dorhout, Inorganic Chemistry, 2003; COD 4310304). The relaxed volume is 6.9% larger. In the measured cell, the relaxed fractional coordinates put every atom within 0.19 Å of its measured place. One Cs atom's nearest Ge in the measured crystal lies at 4.05 Å, and in the relaxed one those two lie 4.32 Å apart. Either the calculation or the measurement may be at fault, since published coordinates are often much less sure than the cell."], "notes_on_the_results": {"notes": ["Relaxed CsSmGeSe₄: space group P2_12_12_1, 28 atoms in the primitive cell, 33.17 Å³ per atom, 4.80 g/cm³", "Neighbours: Cs has 8 Se at 3.61 to 4.04 Å [1 more Se at 4.64 Å]. Sm has 7 Se at 2.99 to 3.12 Å. Ge has 4 Se (1 at 2.36, 1 at 2.38 and 2 at 2.39 Å) [GeSe₄ tetrahedron, angles 101 to 118°]. Se1 and Se3 have 1 Ge at 2.39 Å, 2 Sm at 3.01 to 3.07 Å and 2 Cs at 3.87 to 4.04 Å. Se2 has 1 Ge at 2.36 Å, 1 Sm at 3.00 Å and 3 Cs (1 at 3.70, 1 at 3.75 and 1 at 3.86 Å). Se4 has 1 Ge at 2.38 Å, 2 Sm at 2.99 and 3.12 Å and 1 Cs at 3.61 Å. The shortest Sm–Ge distance is 3.60 Å.", "DFT ends in this structure both from the starting structure and from a learned potential's guess.", "Formation energy: −1.174 eV per atom, from bcc Cs (space group Im-3m), rhombohedral Sm (space group R-3m), Ge (space group Fd-3m) and trigonal Se (space group P3_121).", "Magnetism: no moments survive from a start with parallel spins. Sm's 4f moment is left out, since its 4f electrons are held in the core.", "Band gap (PBE): 1.65 eV, direct, at Γ."]}, "run_times": {"this_calculation": ["The learned potential PET-OMat, first guess at the structure, which DFT may not use (28 atoms): 8 s on 4 vCPUs (AMD EPYC).", "Our DFT code, PBE single point, 3 runs (28 atoms): from 86 s (12 k-points, spin-polarised) to 4.1 min (50 k-points) on 4 vCPUs, summing to 7.2 min.", "Our DFT code, PBE relaxation, 2 runs (28 atoms, 12 k-points): 60 s (7 steps) and 67 s (6 steps) on 16 vCPUs.", "Our DFT code, PBE relaxation (28 atoms, 8 k-points, 7 steps): 2.0 min on 4 vCPUs (AMD EPYC).", "Our DFT code, PBE single point with band energies (28 atoms, 12 k-points, bands at 33 k-points): 1.9 min on 16 vCPUs (Intel Xeon).", "Our DFT code, PBE single point with band energies (28 atoms, 12 k-points, bands at 4 k-points): 1.7 min on 4 vCPUs (Intel Xeon).", "Together these used 1.8 vCPU-hours."]}}